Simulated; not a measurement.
{"formula": "PuRh3B2", "space_group": "P6/mmm", "property": "Bader charges", "method": {"name": "r²SCAN, with Bader's analysis of the density", "program": "our DFT code", "known_error": "In our tests on over 100 crystals, our DFT code's and VASP's mean charges of an element differed by 0.01 e in the median, and by about 0.3 e at most, in perchlorates, where our DFT code's match a calculation with all the electrons."}, "notes": ["A Bader charge is not an oxidation state: in a salt it's usually smaller, and in an alloy it also counts how the atoms share the space.", "Our own script averages the atoms' charges, and gives any maximum of the density on a bond between two like atoms of a non-metal or metalloid to those atoms.", "Electrons between the atoms, as in an electride, count as an atom's unless the density has a maximum there.", "The values leave out spin–orbit coupling.", "The remaining notes are on the crystal's structure and ground state.", "A partly filled 5f shell has several states in r²SCAN, and a calculation can end in one that is up to 0.1 eV per atom above the lowest, with another gap and another ranking of the magnetic orders. In our tests, r²SCAN's volumes for metals with moments on plutonium ran from 6% too small to 10% too large.", "The ground state's moments on plutonium are the spins alone, without the orbital moments that spin–orbit coupling brings. The real moments on plutonium, and their order, may be quite different, and in many such metals they vanish.", "DFT can miss strong correlation in the 5f bands of plutonium, so the real states at the Fermi level may be quite different.", "r²SCAN can give a metal moments that are too large, or that the real one lacks, and can choose the wrong order."], "caution": "The crystal's structure or ground state is in some doubt; see the notes after the results.", "values": {"mean_charges_e": {"Pu": 1.21, "Rh": -0.36, "B": -0.06}, "mean_basin_volumes_Å3": {"Pu": 18.6, "Rh": 15.2, "B": 7.4}}, "structure": {"cell": {"a": 5.626, "c": 2.889}, "sites": [["Pu", "1a", 0, 0, 0], ["Rh", "3g", 0.5, 0, 0.5], ["B", "2c", "1/3", "2/3", 0]], "relaxed_in": "r²SCAN", "starting_structure": "a calculated one from the Materials Project"}, "ground_state": {"method": "r²SCAN", "program": "our DFT code", "energy_above_hull_meV_per_atom": 0, "magnetic_order": "antiferromagnetic"}, "notes_on_the_results": {"notes": ["The remaining notes are on the crystal's structure and ground state.", "Spin–orbit coupling takes the ground state's density of states at the Fermi level from 0.43 to 0.77 per eV per atom. So large a change may come from a sharp peak, and is then unreliable."]}, "run_times": {"this_property": ["Our DFT code, r²SCAN single point with Bader charges (12 atoms, 560 k-points, spin-polarised): 55 s on 16 vCPUs (AMD EPYC)."]}}